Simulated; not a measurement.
{"defect": "interstitial H", "place": "6.5 Å from the electrode's outer plane at interface 1, in the amorphous HfO₂", "stack": "amorphous HfO₂ between TiN(001) electrodes", "series": ["Interstitial H, in a stack of amorphous HfO₂ between TiN(001) electrodes, by its depth"], "model": "The clean cell has 289 atoms and an area of 116 Å², with sides of 10.8 and 10.8 Å. It repeats the electrode and the oxide with no vacuum, so it's a shorted capacitor with two interfaces, whose outer planes of metal are 18.8 Å apart. The electrode is 5 atomic planes of rock-salt TiN(001). It has r²SCAN's lattice. The oxide has its exact formula, with no further oxygen for the electrode. So thin a glass lies partly in layers along the electrodes. The learned potential PET-MAD melted the oxide and cooled it over 19 ps to its bulk's density, with springs that kept the electrode whole and the layers from mixing. r²SCAN took the lowest of 3 such stacks, tried 14 local disturbances on it (none of the last round lowered it by over 0.06 eV), and relaxed its atoms and period. It is one model, and a real interface has many structures. A barrier comes from a straight line through the oxide's inner potentials, extended towards the metal, though in a glass they can bend. ", "method": "Plane-wave PAW DFT, with waves that fade out about a cutoff of 510 eV and end at 561, a shifted 2×2×1 k-mesh and 0.2 eV of Gaussian smearing, extrapolated to none. The meta-GGA r²SCAN and the screened hybrid HSE06 each relaxed all the atoms, and the meta-GGA LAK is a single point on r²SCAN's structures. Each functional's last run had a search for lower electronic states, and a free spin unless a note says otherwise. A hybrid gives the oxide the widest gap of these, and is the least suited to the metal. The learned potential PET-MAD relaxed 26 starts at this site. r²SCAN relaxed 3 of the resulting forms, and then the lowest with its ions moved as for a higher and a lower charge. HSE06 began from r²SCAN's lowest, from any near rival of another charge, and with those moves if a level lay near the Fermi level. Before r²SCAN's lowest form was chosen, another learned potential relaxed 64 distortions of the best so far, and r²SCAN relaxed 1 of the new forms that it gave. The lattice is the clean stack's. Every formation energy includes r²SCAN's step to a 4×4×1 mesh, which is −0.01 eV. The oxide's band edges are its bulk's in the same functional, lined up by the potential at its inner atoms. A glass's lie in the tails of its bands. The cell is neutral, so any charge on the defect comes from the electrodes, whose Fermi level sets it. Every value is for this cell's 8.6 × 10¹³ defects per cm², with no correction to a lone defect. Inside the oxide that density favours smaller charges, lowers a positive defect's levels and raises a negative one's. No value has vibrations or temperature.", "known_errors": "Against 10 measured barriers for electrons, in stacks with stoichiometric interfaces, HSE06 was 1.34 eV off on average (42% of their size), mostly too low. That failed our check, as it did no better between like cases than predicting no change. Against 8 measured barriers for electrons, in stacks with oxidised interfaces, HSE06 was 0.80 eV off on average (25% of their size), mostly too low. That failed our check, as it did no better between like cases than predicting no change. A defect's shift of the barrier had the measured sign in 9 of 9 cases in HSE06, as a median over sites, though 7 of those medians were under 0.1 eV. No formation energy or size of a shift was checked. Where this model's barriers differ from a real gate's, a defect inside the oxide can take another charge there, and its energy differs by about its charge times that. In r²SCAN, doubling the cell's area (at one k-point) lowered the formation energies of charged defects inside the oxide by 0.07 to 0.21 eV in HfO₂ (four cases, averaging 3.5% of their mean size) and by 0.4 to 0.5 eV in SiO₂ (three, 23%). It moved two in amorphous Al₂O₃ by −0.1 and +0.7 eV, the second of which had rebuilt the small cell's glass, and two at an interface by up to 0.06 eV. A harder search, from other random starts, agreed within 0.02 eV in 22 of 23 sampled cases, and lowered one O vacancy in a glass by 1.4 eV (23%). Both used only PET-MAD. Further starts from another learned potential lowered 5 of 50 cases by over 0.1 eV, by a median of 0.4 eV (19%) and up to 4.8, and the method says whether this case had those. No search annealed, so a lower form can still be missed, above all in a glass.", "notes": ["In HSE06 and r²SCAN the bonding also changed over 5 Å from the defect (Hf199–O282, O255–Hf281 and Hf156–O179), which is particular to this model, and the bands' shifts include that dipole.", "Only places within 3 to 4 Å of one void were tried, and in a glass a search from 1 Å away has ended half an eV apart."], "conventions": "A formation energy exchanges atoms with H₂ molecules. Edges and peaks count from the Fermi level, and the near atoms' places from the defect, with z rising through the oxide from interface 1 to 2. The barrier runs from the Fermi level to the oxide's conduction edge, and HSE06's is for its own relaxed stack. The bands' shift fades towards a far electrode because the two are shorted. A peak is one in the density of Kohn–Sham states on the oxide's atoms near the defect, between −5 and +2.8 eV, and isn't a charge transition level. An orbital of both spins that lay wholly on those atoms would count as two states. The defect's charge state counts from the clean site, and is inferred from the count of electrons, the spin and the electrode's gain of Bader electrons, where those agree. Other charge states are given if they were found within 0.7 eV in r²SCAN, or 0.35 in HSE06. The electrode's gain is a tenth to four fifths of the charge, since the oxide's polarisation offsets part of it, and its outer layer can take part.", "formation_energy_eV": {"HSE06": -0.16, "LAK": 0.08, "r²SCAN": -0.09}, "inferred_charge_state": {"HSE06": "−1", "LAK": "−1", "r²SCAN": "−1"}, "electron_barrier_of_the_clean_interface_eV": {"HSE06": 1.36, "LAK": 1.04, "r²SCAN": 1.04}, "agreement_of_the_functionals": {"formation_energy": "opposite signs, with a spread of 0.24 eV"}, "relaxed_structure": {"HSE06": {"bonds_angstrom": {"H290": {"Hf251": 1.93, "Hf221": 2.09}}, "new_bonds_between_host_atoms_angstrom": {"Hf134–O159": 2.21, "O178–Hf205": 2.38, "Hf192–O253": 2.13, "Hf199–O282": 2.46, "O207–Hf219": 2.43, "O255–Hf281": 2.63}, "broken_bonds_angstrom": {"Hf140–O159": 2.91, "Hf156–O179": 2.86, "Hf192–O226": 3.09, "Hf221–O253": 3.65, "Hf251–O253": 3.33}, "largest_move_of_a_host_atom_angstrom": {"within 5 Å": 1.23, "beyond": 0.52}, "near_atoms_angstrom": {"H290": [0.0, 0.0, 0.0], "Hf251": [0.77, -0.71, 1.62], "Hf221": [-1.12, -1.42, -1.03], "O178": [0.08, -2.33, 0.36], "O253": [-1.48, 1.65, 0.91], "O237": [-1.45, 0.3, -2.17], "O159": [2.01, 1.03, 1.37], "O158": [0.89, -1.62, -2.02], "O223": [-2.54, -1.07, 0.26], "O173": [2.38, -1.39, 0.56], "Hf162": [-2.0, 1.98, -1.07], "O196": [1.43, 1.53, -2.3], "O232": [-1.44, -0.67, 2.73], "Hf171": [-2.95, 0.38, 1.54], "O226": [0.97, 3.37, 0.15], "Hf258": [2.22, -0.35, -2.74], "O183": [0.92, 0.23, 3.55]}}, "r²SCAN": {"bonds_angstrom": {"H290": {"Hf251": 1.92, "Hf221": 2.08}}, "new_bonds_between_host_atoms_angstrom": {"Hf134–O159": 2.24, "Hf192–O253": 2.13, "O207–Hf219": 2.42, "O255–Hf281": 2.6}, "broken_bonds_angstrom": {"Hf156–O179": 2.85, "Hf192–O226": 3.06, "Hf221–O253": 3.65, "Hf251–O253": 3.3}, "largest_move_of_a_host_atom_angstrom": {"within 5 Å": 1.21, "beyond": 0.48}}}, "other_minima_without_the_electronic_search": {"r²SCAN": [{"eV_higher": 0.7, "bonded_to": "two Hf"}, {"eV_higher": 1.52, "bonded_to": "one O"}]}, "electrons": {"HSE06": {"oxide_edges_nearest_the_defect_in_the_clean_stack_eV": {"valence": -4.28}, "those_edges_as_the_layer_of_defects_shifts_them_eV": {"valence": -4.07, "conduction": 1.49}, "peaks_that_it_adds_in_that_gap": [{"eV": -3.73, "state": "filled", "states_on_the_near_atoms": 1.4, "mostly_on": ["H290", "O253"]}], "bader_electrons_gained_by_the_electrode": -0.45, "bader_charges": {"H290": -0.59, "Hf251": 2.68, "Hf221": 2.67}, "their_changes_from_the_clean_stack": {"Hf251": -0.09, "Hf221": -0.02}, "spin_on_the_near_atoms_muB": 0.0, "shift_of_the_oxide's_bands_eV_by_distance_from_that_interface": {"4 Å": 0.19, "7 Å": 0.23, "10 Å": 0.32, "12 Å": 0.24, "15 Å": 0.17}}, "LAK": {"oxide_edges_nearest_the_defect_in_the_clean_stack_eV": {"valence": -3.64}, "those_edges_as_the_layer_of_defects_shifts_them_eV": {"valence": -3.45, "conduction": 1.13}, "peaks_that_it_adds_in_that_gap": "none found", "bader_electrons_gained_by_the_electrode": -0.45, "bader_charges": {"H290": -0.61, "Hf251": 2.69, "Hf221": 2.69}, "their_changes_from_the_clean_stack": {"Hf251": -0.08, "Hf221": 0.0}, "spin_on_the_near_atoms_muB": 0.0, "shift_of_the_oxide's_bands_eV_by_distance_from_that_interface": {"4 Å": 0.18, "7 Å": 0.21, "10 Å": 0.31, "12 Å": 0.22, "15 Å": 0.15}}, "r²SCAN": {"oxide_edges_nearest_the_defect_in_the_clean_stack_eV": {"valence": -3.49}, "those_edges_as_the_layer_of_defects_shifts_them_eV": {"valence": -3.31, "conduction": 1.14}, "peaks_that_it_adds_in_that_gap": [{"eV": -3.15, "state": "filled", "states_on_the_near_atoms": 1.0, "mostly_on": ["H290", "O253", "O178"]}], "bader_electrons_gained_by_the_electrode": -0.42, "bader_charges": {"H290": -0.59, "Hf251": 2.64, "Hf221": 2.63}, "their_changes_from_the_clean_stack": {"Hf251": -0.09, "Hf221": -0.01}, "spin_on_the_near_atoms_muB": 0.0, "shift_of_the_oxide's_bands_eV_by_distance_from_that_interface": {"4 Å": 0.17, "7 Å": 0.21, "10 Å": 0.29, "12 Å": 0.21, "15 Å": 0.15}}}, "run_times": ["search of the defect's forms with the learned potential PET-MAD (290 atoms): 475 s on 16 vCPUs (AMD EPYC).", "relaxation with r²SCAN, 2 runs (289 atoms): 139 to 2,074 s each on 16 vCPUs (AMD EPYC, Intel Xeon 6975P-C).", "single point with r²SCAN, 4 runs (289 to 290 atoms): 343 to 1,153 s each on 32 vCPUs (AMD EPYC, AMD EPYC 9755).", "relaxation with r²SCAN, 6 runs (290 atoms): 761 to 1,608 s each on 32 vCPUs (AMD EPYC 9755, Intel Xeon).", "relaxations with a learned potential, and not DFT (290 atoms): 12 s on one shared H100.", "single point with HSE06 (289 atoms): 304 s on one H200.", "relaxation with HSE06 (289 atoms): 69 s on one H200.", "single point with HSE06, 2 runs (289 to 290 atoms): 296 to 330 s each on one H100.", "relaxation with HSE06 (290 atoms): 2,413 s on 60 vCPUs (AMD EPYC).", "run in the DFT code that needed a larger machine (290 atoms): 4,272 s on 60 vCPUs (AMD EPYC).", "relaxation with HSE06 (289 atoms): 85 s on one H100.", "single point with LAK, 2 runs (289 to 290 atoms): 721 to 2,303 s each on 32 vCPUs (AMD EPYC, AMD EPYC 9755)."]}